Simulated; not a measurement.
{"formula": "AuGa2", "space_group": "Fm-3m", "property": "relaxed structure and ground state", "method": {"name": "optB86b-vdW", "program": "VASP 6.6.1", "in_general": "The crystal is relaxed with density functional theory in VASP, a plane-wave PAW code, using optB86b-vdW, a nonlocal van der Waals functional, with spin. DFT starts from a learned potential's guess (PET-MAD or PET-OMat) where that lies near the starting structure, and from the starting structure too where the guess goes far. A few collinear magnetic orders are tried wherever a moment survives, and the relaxation keeps the starting symmetry unless such an order lowers it. All this is at 0 K, for perfectly ordered crystals, without zero-point energy, spin–orbit coupling or a Hubbard U. VASP gives the energies, forces and stresses, and our own optimiser moves the atoms and the cell, with the stress corrected for the finite cutoff."}, "structure": {"cell": {"a": 6.164}, "sites": [["Au", "4a", 0, 0, 0], ["Ga", "8c", 0.25, 0.25, 0.25]], "relaxed_in": "optB86b-vdW", "starting_structure": "a measured one from the Crystallography Open Database", "before_relaxation": {"space_group": "Fm-3m", "cell": {"a": 6.063}, "sites": [["Au", "4a", 0, 0, 0], ["Ga", "8c", 0.25, 0.25, 0.25]]}}, "values": {"volume_Å3_per_atom": 19.52, "density_g_per_cm3": 9.54, "formation_energy_eV_per_atom": -0.214, "band_gap_eV": 0.0, "magnetic_order": "none"}, "measured": ["Measured at an unlisted temperature: a = 6.063 Å (Wyckoff, Crystal Structures, volume 1, 1963; COD 9009000). The relaxed volume is 5.1% larger."], "notes_on_the_results": {"notes": ["Relaxed AuGa₂: space group Fm-3m, 3 atoms in the primitive cell, 19.52 Å³ per atom, 9.54 g/cm³", "Neighbours: Au has 8 Ga at 2.67 Å [cube]. Ga has 4 Au at 2.67 Å and 6 Ga at 3.08 Å.", "Formation energy: −0.214 eV per atom, from fcc Au (space group Fm-3m) and α-Ga (space group Cmce).", "Magnetism: no moments. No lower state came from starting with parallel spins.", "Band gap (optB86b-vdW): none, so it is a metal. The density of states at the Fermi level, averaged over about 0.1 eV, is 0.32 per eV per atom."]}, "run_times": {"this_calculation": ["VASP, optB86b-vdW single point, 3 runs (3 atoms, light settings): from 18 s (7×7×7 k-mesh) to 29 s (7×7×7 k-mesh, spin-polarised) on 16 vCPUs, summing to 67 s.", "The learned potential PET-OMat, finite-difference Hessian to precondition DFT's relaxation, 2 runs (3 atoms): 12 s each on 4 vCPUs (AMD EPYC).", "VASP, optB86b-vdW relaxation, 2 runs (3 atoms, 3 steps): 43 s (7×7×7 k-mesh) and 76 s (12×12×12 k-mesh) on 16 vCPUs (AMD EPYC).", "VASP, optB86b-vdW single point with band energies (3 atoms, 9×9×9 k-mesh, bands at 72 k-points): 40 s on 16 vCPUs (AMD EPYC).", "Together these used 62 vCPU-minutes."]}}